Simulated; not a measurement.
{"formula": "HfPt2Ag", "space_group": "I4/mmm", "property": "plasma frequency and Fermi velocity", "method": {"name": "r²SCAN", "program": "The DFT code and BoltzTraP2 26.3.1", "known_error": "In our tests on 28 metals, its plasma frequencies missed the measured ones by 13% in the median and were mostly too high, most of all in the magnets Fe and FeSn, at 1.7 and 2.6 times the measured."}, "notes": ["BoltzTraP2 interpolated the bands from 301 irreducible k-points. The sums over the Fermi surface are at 300 K, without spin–orbit coupling. The plasma frequency is Drude's, unscreened. All electrons are taken to have one mean free path λ, which isn't calculated. Correlations that make electrons heavier are left out."], "structure": {"cell": {"a": 4.1, "c": 7.885}, "sites": [["Hf", "2a", 0, 0, 0], ["Pt", "4d", 0, 0.5, 0.25], ["Ag", "2b", 0, 0, 0.5]], "relaxed_in": "r²SCAN", "starting_structure": "a calculated one from the Alexandria database"}, "values": {"plasma_frequency_eV": 4.93, "rms_fermi_velocity_1e5_m_per_s": 6.96, "resistivity_times_mean_free_path_1e-16_ohm_m2": 14.9, "lowest_plasma_frequency_eV": 4.22, "highest_plasma_frequency_eV": 6.1, "resistivity_times_mean_free_path_along_best_axis_1e-16_ohm_m2": 9.63, "resistivity_times_mean_free_path_along_worst_axis_1e-16_ohm_m2": 20.5}, "ground_state": {"method": "r²SCAN", "program": "dft", "energy_above_hull_meV_per_atom": 62, "magnetic_order": "none"}, "notes_on_the_results": {"notes": ["The plasma frequency is 4.22 eV in the ab plane and 6.10 along c, with a root mean square of 4.93. On their own k-mesh, these sums have 0.32 states per eV and atom at the Fermi level.", "The resistivity times λ is 20.5 × 10⁻¹⁶ Ω m² in the ab plane and 9.63 along c, with a harmonic mean of 14.9."]}, "run_times": {"this_property": ["r²SCAN single point with band energies, 3 runs (4 atoms, 800 k-points): from 18 s (bands at 105 k-points) to 26 s (bands at 301 k-points) on 4 vCPUs (Intel Xeon), summing to 62 s.", "BoltzTraP2, band interpolation and Boltzmann transport, 2 runs (4 atoms, 3 bands): 8 s (105 irreducible k-points) and 9 s (301 irreducible k-points) on 4 vCPUs (Intel Xeon).", "Together these used 5.3 vCPU-minutes."]}}